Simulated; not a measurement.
{"formula": "MgPd6Ag2", "space_group": "P4_2/mnm", "property": "electric field gradients and quadrupole couplings", "method": {"name": "r²SCAN", "program": "our DFT code", "known_error": "In our tests on 74 crystals, 83 quadrupole couplings of various elements lay typically 10% from the measured ones, and within 25% four times in five, though small ones can be far off."}, "notes": ["The gradients are for atoms at rest. Vzz is the tensor's principal value of largest size. A coupling is the size of eQVzz/h, for the isotope's tabulated quadrupole moment Q (Stone, IAEA, INDC(NDS)-0833, 2021). A site's number counts its element's sites in the structure's order."], "caution": "Some of these results are doubtful; see the notes after them.", "structure": {"cell": {"a": 8.378, "c": 3.975}, "sites": [["Mg", "2a", 0, 0, 0], ["Pd", "4f", 0.3375, 0.3375, 0], ["Pd", "8i", 0.0029, 0.3334, 0], ["Ag", "4g", 0.3288, 0.6712, 0]], "relaxed_in": "r²SCAN", "starting_structure": "a calculated one from the Alexandria database"}, "values": {"sites": {"Mg": {"Vzz_1e21_V_per_m2": -0.42, "asymmetry": 0.43, "Vzz_axis": "at right angles to c", "isotope": "25Mg", "quadrupole_coupling_size_MHz": 2.03, "highest_NQR_line_MHz": 0.589}, "Pd1": {"Vzz_1e21_V_per_m2": -1.68, "asymmetry": 0.64, "isotope": "105Pd", "quadrupole_coupling_size_MHz": 26.8, "highest_NQR_line_MHz": 7.52}, "Pd2": {"Vzz_1e21_V_per_m2": 1.96, "asymmetry": 0.75, "isotope": "105Pd", "quadrupole_coupling_size_MHz": 31.3, "highest_NQR_line_MHz": 8.62}, "Ag": {"Vzz_1e21_V_per_m2": -2.66, "asymmetry": 0.11}}}, "ground_state": {"method": "r²SCAN", "program": "our DFT code", "energy_above_hull_meV_per_atom": 26, "magnetic_order": "none"}, "notes_on_the_results": {"notes": ["The gradient at Pd1 and Pd2 is what is left of large parts that cancel. In our repeats of gradients over 0.3 × 10²¹ V/m² that passed our other checks, our DFT code's and VASP's sizes differed by over a quarter at 3 of 36 sites of Pd and 12 of 55 of Pt.", "At Pd1, Pd2 and Ag, a coarser mesh of k-points may change the gradient by up to a quarter, or by 0.04 × 10²¹ V/m² where it is small."]}, "run_times": {"this_property": ["Our DFT code, r²SCAN single point with electric field gradients, 2 runs (18 atoms): 33 s (350 k-points) and 44 s (704 k-points) on 16 vCPUs (Intel Xeon)."]}}